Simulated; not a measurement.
{"series": "CF3C(O)CCO* → CC(CF3)O* + CO*, on the clean faces of conductors", "what_changes": "the face", "about": "These values are gathered from the members' own records, and the series may have further members that aren't given here. A pair of members is compared in the methods that have both. The methods disagree on it if two put it in opposite orders, each by more than any stated margin, and it's otherwise too close to tell if one is within that margin. Signs are counted likewise. A percentage is null where the mean size is within the margin. Agreement between methods doesn't show that they're right.", "quantities": [{"quantity": "the reaction's energy, in eV", "methods_and_checks": ["Plane-wave PAW DFT. rev-vdW-DF2 made the structures and vibrations, from starts that learned potentials proposed, and r²SCAN+rVV10, optB88-vdW and RPBE are single points on those structures. optB88-vdW is close kin to rev-vdW-DF2, so their agreement shows little, and RPBE has no dispersion, so it binds large fragments too weakly. A star marks what is adsorbed. Each fragment is alone in its cell on a clean face, where a film that grows is crowded and rough. Energies are electronic, with no zero-point energy unless they say so. Against 9 binding energies of H, O and small molecules on Ru, Rh and Ir, derived from measurements, the mean absolute error was 0.33 eV (29% of the mean size) in rev-vdW-DF2, 0.49 (43%) in r²SCAN+rVV10, 0.33 (29%) in optB88-vdW and 0.29 (25%) in RPBE. In rev-vdW-DF2, all of them were too strong. RPBE's error is mostly that of NH₃ and two alkanes, which it binds too weakly or not at all. In rev-vdW-DF2, 7 differences between them of over 0.2 eV (0.61 on average) were 25% off, and 100% had the right sign. So rev-vdW-DF2 missed our pass mark (0.2 eV and 25%, with differences under 50% off and 85% right in sign). Trends between faces are barely tested. No measured case had a halogen, a precursor or a large ligand, or was on Mo or a compound."], "members": [{"member": "Ir(211)", "rev-vdW-DF2": -1.22, "r²SCAN+rVV10": -1.4, "optB88-vdW": -1.2, "RPBE": -1.33}, {"member": "Rh(100)", "rev-vdW-DF2": -0.71, "r²SCAN+rVV10": -0.74, "optB88-vdW": -0.69, "RPBE": -0.97}], "agreement": {"margin": 0.05, "all methods but RPBE": {"on_each_member's_sign": {"agree": 2, "disagree": 0}, "on_each_pair's_order": {"agree": 1, "disagree": 0}}, "all methods": {"on_each_member's_sign": {"agree": 2, "disagree": 0}, "on_each_pair's_order": {"agree": 1, "disagree": 0}}, "r²SCAN+rVV10 against rev-vdW-DF2": {"on_each_member's_sign": {"agree": 2, "disagree": 0}, "on_each_pair's_order": {"agree": 1, "disagree": 0}, "mean_difference": -0.105, "mean_absolute_difference_as_percent_of_the_mean_size": 10.9, "mean_absolute_difference_in_changes_between_members_as_percent_of_their_mean_size": 29.4}, "optB88-vdW against rev-vdW-DF2": {"on_each_member's_sign": {"agree": 2, "disagree": 0}, "on_each_pair's_order": {"agree": 1, "disagree": 0}, "mean_difference": 0.02, "mean_absolute_difference_as_percent_of_the_mean_size": 2.1, "mean_absolute_difference_in_changes_between_members_as_percent_of_their_mean_size": 0.0}, "RPBE against rev-vdW-DF2": {"on_each_member's_sign": {"agree": 2, "disagree": 0}, "on_each_pair's_order": {"agree": 1, "disagree": 0}, "mean_difference": -0.185, "mean_absolute_difference_as_percent_of_the_mean_size": 19.2, "mean_absolute_difference_in_changes_between_members_as_percent_of_their_mean_size": 29.4}}}, {"quantity": "the barrier, as the rise from the reactants to the highest of them, the top and the products, in eV", "methods_and_checks": ["Plane-wave PAW DFT. rev-vdW-DF2 made the structures and vibrations, from starts that learned potentials proposed, and r²SCAN+rVV10, optB88-vdW and RPBE are single points on those structures. optB88-vdW is close kin to rev-vdW-DF2, so their agreement shows little, and RPBE has no dispersion, so it binds large fragments too weakly. A star marks what is adsorbed. Each fragment is alone in its cell on a clean face, where a film that grows is crowded and rough. Energies are electronic, with no zero-point energy unless they say so. Against 15 barriers of small molecules on Ru, Rh, Ir and NiAl, derived from measurements (three are those of functionals that match molecular beams, one of them RPBE), the mean absolute error was 0.41 eV (46% of the mean size) in rev-vdW-DF2, 0.50 (55%) in r²SCAN+rVV10, 0.35 (39%) in optB88-vdW and 0.16 (18%) in RPBE. On average rev-vdW-DF2 put the 7 from the gas 0.56 eV (77%) too low, the 5 splittings on the surface 0.29 eV (31%) too low and the 3 recombinations 0.28 eV (22%) too high. In rev-vdW-DF2, 29 differences between them of over 0.2 eV (0.87 on average) were 58% off, and 86% had the right sign. So rev-vdW-DF2 missed our pass mark (0.2 eV and 25%, with differences under 50% off and 85% right in sign). RPBE met it. Trends between faces are barely tested. No measured case had a halogen, a precursor or a large ligand, or was on Mo or a silicide."], "members": [{"member": "Ir(211)", "rev-vdW-DF2": 0.7, "r²SCAN+rVV10": 0.71, "optB88-vdW": 0.64, "RPBE": 0.67}, {"member": "Rh(100)", "rev-vdW-DF2": 0.54, "r²SCAN+rVV10": 0.53, "optB88-vdW": 0.53, "RPBE": 0.52}], "agreement": {"margin": 0.05, "all methods but RPBE": {"on_each_member's_sign": {"agree": 2, "disagree": 0}, "on_each_pair's_order": {"agree": 1, "disagree": 0}}, "all methods": {"on_each_member's_sign": {"agree": 2, "disagree": 0}, "on_each_pair's_order": {"agree": 1, "disagree": 0}}, "r²SCAN+rVV10 against rev-vdW-DF2": {"on_each_member's_sign": {"agree": 2, "disagree": 0}, "on_each_pair's_order": {"agree": 1, "disagree": 0}, "mean_difference": 0.0, "mean_absolute_difference_as_percent_of_the_mean_size": 1.6, "mean_absolute_difference_in_changes_between_members_as_percent_of_their_mean_size": 12.5}, "optB88-vdW against rev-vdW-DF2": {"on_each_member's_sign": {"agree": 2, "disagree": 0}, "on_each_pair's_order": {"agree": 1, "disagree": 0}, "mean_difference": -0.035, "mean_absolute_difference_as_percent_of_the_mean_size": 5.6, "mean_absolute_difference_in_changes_between_members_as_percent_of_their_mean_size": 31.2}, "RPBE against rev-vdW-DF2": {"on_each_member's_sign": {"agree": 2, "disagree": 0}, "on_each_pair's_order": {"agree": 1, "disagree": 0}, "mean_difference": -0.025, "mean_absolute_difference_as_percent_of_the_mean_size": 4.0, "mean_absolute_difference_in_changes_between_members_as_percent_of_their_mean_size": 6.2}}}]}